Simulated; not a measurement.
{"formula": "ScAg2Sn", "space_group": "Pmmn", "property": "electric field gradients and quadrupole couplings", "method": {"name": "r²SCAN", "program": "dft", "known_error": "In our tests on 74 crystals, 83 quadrupole couplings of various elements lay typically 10% from the measured ones, and within 25% four times in five, though small ones can be far off."}, "notes": ["The gradients are for atoms at rest. Vzz is the tensor's principal value of largest size. A coupling is the size of eQVzz/h, for the isotope's tabulated quadrupole moment Q (Stone, IAEA, INDC(NDS)-0833, 2021).", "Spin–orbit coupling is left out, which can move the gradients at and beside Sn. In our tests it moved some heavy elements' by next to nothing, and Bi's in Bi₂Se₃ by over half."], "caution": "Some of these results are doubtful; see the notes after them.", "structure": {"origin_choice": 2, "cell": {"a": 4.678, "b": 5.942, "c": 5.798}, "sites": [["Sc", "2a", 0.25, 0.25, 0.1151], ["Ag", "4e", 0.25, 0.5101, 0.653], ["Sn", "2b", 0.25, 0.75, 0.2136]], "relaxed_in": "r²SCAN", "starting_structure": "a calculated one from the Alexandria database"}, "values": {"sites": {"Sc": {"Vzz_1e21_V_per_m2": -1.23, "asymmetry": 1.0, "isotope": "45Sc", "quadrupole_coupling_size_MHz": 6.55, "highest_NQR_line_MHz": 1.25}, "Ag": {"Vzz_1e21_V_per_m2": 3.52, "asymmetry": 0.27}, "Sn": {"Vzz_1e21_V_per_m2": 14.1, "asymmetry": 0.76}}}, "ground_state": {"method": "r²SCAN", "program": "dft", "energy_above_hull_meV_per_atom": 84, "magnetic_order": "none"}, "notes_on_the_results": {"notes": ["At Ag and Sn, a coarser mesh of k-points may change the gradient by up to a quarter, or by 0.04 × 10²¹ V/m² where it is small.", "Where the asymmetry is near 1, Vzz's sign and axis say little."]}, "run_times": {"this_property": ["r²SCAN single point with electric field gradients, 2 runs (8 atoms): 8 s (1,120 k-points) and 15 s (2,400 k-points) on 16 vCPUs (AMD EPYC)."]}}